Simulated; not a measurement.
{"formula": "SrInBr2Cl", "space_group": "P2_1/m", "property": "band gap", "method": {"name": "HSE06, without phonons or spin–orbit coupling, but for the values that name the coupling", "program": "dft", "known_error": "In our tests on 31 oxides and halides of Zn, Cd, Ga, In, Ge, Sn or Sb, HSE06's gap was nearly always narrower than the measured one, by 0.55 eV on average."}, "notes": ["HSE06's band edges were sought on its k-mesh, at points where the ground state's bands lie at or near their edges, and where its own levels pointed to a narrower gap. So a place that symmetry doesn't fix is usually taken from those bands, and is only rough.", "Coordinates of k are in the reciprocal axes of the conventional cell."], "structure": {"cell": {"a": 7.595, "b": 4.68, "c": 9.299, "beta": 87.72}, "sites": [["Sr", "2e", 0.2524, 0.25, 0.4279], ["In", "2e", 0.7812, 0.25, 0.0688], ["Br", "2e", 0.3615, 0.25, 0.1078], ["Br", "2e", 0.9795, 0.25, 0.6859], ["Cl", "2e", 0.6397, 0.25, 0.4088]], "relaxed_in": "r²SCAN+rVV10", "starting_structure": "a calculated one from the Alexandria database"}, "values": {"band_gap_eV": 3.54, "gap_type": "indirect", "valence_top_at": "near k = (0.17, 0.02, 0.13)", "conduction_bottom_at": "zone-boundary point k = (0.5, 0, 0)", "least_direct_gap_eV": 3.67, "least_direct_gap_at": "zone-boundary point k = (0.5, 0, 0)", "band_gap_with_spin_orbit_eV": 3.5}, "ground_state": {"method": "r²SCAN+rVV10", "program": "dft", "energy_above_hull_meV_per_atom": 66, "band_gap_eV": 3.09, "magnetic_order": "none"}, "notes_on_the_results": {"notes": ["At their nearest, the two edges' k-points lie 0.29 Å⁻¹ apart.", "The gap with spin–orbit coupling is HSE06's, less the 0.04 eV that the coupling takes from the gap in r²SCAN on this structure."]}, "run_times": {"this_property": ["HSE06 single point with band energies (10 atoms, 18 k-points, bands at 7 k-points): 19 s on 16 vCPUs (Intel Xeon).", "r²SCAN single point, 2 runs (10 atoms): 13 s (32 k-points) and 28 s (120 k-points) on 4 vCPUs (Intel Xeon).", "r²SCAN single point with band energies (10 atoms, 32 k-points, bands at 85 k-points): 8 s on 16 vCPUs (Intel Xeon).", "r²SCAN single point with band energies, 2 runs (10 atoms, 32 k-points): 11 s (bands at 15 k-points) and 21 s (bands at 20 k-points) on 4 vCPUs (Intel Xeon).", "r²SCAN+SOC single point with band energies (10 atoms, 32 k-points, with a search for the band edges over many further k-points): 21 s on 16 vCPUs (Intel Xeon).", "Together these used 18 vCPU-minutes.", "Of these, the runs added for a study of the band edges with spin–orbit coupling (methods run: r²SCAN, r²SCAN+SOC) used 13 vCPU-minutes.", "A calculation may also rest on runs that weren't added for it."]}}